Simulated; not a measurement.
{"property": "capture of carriers at a defect's level", "host": "α-Al₂O₃", "formula": "Al2O3", "space_group": "R-3c", "defect": "an interstitial H next to an interstitial H", "symbol": "H_i–H_i", "level": "(+3/+2)", "series": ["Capture at the levels of H_i–H_i in α-Al₂O₃", "Capture at the (+3/+2) level of H_i in α-Al₂O₃, alone and with a neighbouring defect"], "method": "Every value is calculated by DFT, and not measured, in our plane-wave PAW DFT code. Each is under its method's name: the screened hybrid HSE06; DD-r²SCAN, which is r²SCAN with a share of 1/ε∞ = 0.322 of unscreened exact exchange; the middle-range hybrid HISS; or plain r²SCAN, whose gap is too narrow. The cell has 190 sites, on r²SCAN's lattice, with one mean-value k-point and smooth cutoffs centred on 510 eV (HSE06 and HISS) and 540 eV (DD-r²SCAN and r²SCAN). Each charge's start came from a search of many sites, shapes and spins in r²SCAN and HSE06, on an earlier build. HSE06 relaxed those starts. To find two states that a downhill path joins, one charge's structure is then given the other charge and relaxed. Each method relaxed both states at those spins, and followed each along the line through the minima, with closed shells kept unpolarised. Lower electronic states were searched for at both minima's structures, and not at the other points. The points take a looser SCF tolerance than the default, which moved a test's energy by under 0.2 meV. Where the carrier leaves its orbital on the defect, the difference of the two curves is extended as a straight line. Levels have Kumagai and Oba's correction (Phys. Rev. B 89, 195205), and count from that method's own band edges. The ions beyond the cell are added, as a second vibration that a point charge displaces, to the relaxation energies, Huang–Rhys factors, light, barriers and cross-sections. Cross-sections follow Alkauskas, Yan and Van de Walle (Phys. Rev. B 90, 075202), on each method's anharmonic curves. All take HSE06's electron–phonon coupling with the bands within 26 meV of the edge, uncorrected for the cell's charge, and a point charge's Sommerfeld factor at HSE06's harmonic mean mass. That analysis is by our own code. There is no spin–orbit coupling, dispersion term, vibrational entropy or narrowing of the gap by vibrations.", "lab_check": {"result": "This kind missed most of the marks that were set before it was compared with measurements. Only its levels passed. The figures are HSE06's, mostly for Si, Ge and GaN, and no gate oxide or silicon nitride was checked.", "levels": "Passed in HSE06 and DD-r²SCAN, and missed in the other two. 55 of 57 were found, and missed by 0.13 eV on average (10% of the gap), and by up to 0.67. DD-r²SCAN's missed by 0.13, HISS's by 0.18 and r²SCAN's by 0.28. Differences within a host missed by 0.14 eV, which is 90% of their mean size, though those over 0.2 eV had the right sign in 93% of pairs. The only three in oxides (Ga₂O₃ and ZnO) were all about 0.4 eV too shallow (34 to 71% of their depth). HSE06's gaps of GaN and AlN are 8% too narrow, and the other hybrids' 5 to 16% too wide. Oxides' gaps may be further off.", "relaxation_energies": "Missed. 20 were too large by 0.17 eV on average (53% of the measured mean), as an offset and not a factor, and the other hybrids' were larger still. In GaN about 0.07 eV of that comes from how the measured ones are defined. Changes within a host were good to 28%, and those over 0.1 eV had the right sign in 96% of pairs. Ten phonon energies were 37% too low, largely as they leave out the ions beyond the cell.", "light": "Missed. All 16 energies were too low, by 0.45 eV on average (17%; DD-r²SCAN's missed by 12% and HISS's by 11%) and by up to 1.3 in ZnO, though changes over 0.2 eV within a host all had the right sign. Ten widths in GaN were within 11% on average, but their order was unreliable.", "cross_sections": "Missed badly. 30 of 44 got a value. The 16 that release under three times their relaxation energy were off by a median factor of 10, and by up to 10⁵. The other 14 were off by a median factor of about 6,000, and by up to 10¹⁰ or more, nearly all too low, as were all 7 at attractive centres.", "barriers": "Missed. The cross-sections' own had a value for only 11, which missed by 0.02 eV on average, or as much as their size. Of the 16 classical barriers on the curves, 8 were under 0.1 eV, and the rest were 0.12 to 2.3 eV. So a high barrier or a small cross-section here doesn't show that the real capture is slow."}, "known_error": "A random sample, of 69 levels of 25 defects, was repeated in HSE06 in a cell about twice as large, at one k-point. In gaps over 2 eV the levels moved by 0.3% of the gap on average, the relaxation energies by 1.5% of their mean and the barriers by 5% of theirs. In narrower gaps those were 1.3%, 7% and 27%, the last mostly in a few cases. Cross-sections typically moved under twofold, but at worst by over 10⁵ (in Ge). By the later, fuller set of those repeats, about one in nine distances between the minima, and one in seven Huang–Rhys factors, moved by 10% or more. Searching 26 crossings in all coordinates changed their barriers by about 20% of their mean, and lowered 5 by over 0.1 eV. In a small cell, VASP's HSE06 repeated 172 sums of the two relaxation energies to 0.3% of their mean in the wider gaps, and to 0.5% in the narrower. In one more it ended in another electronic state, and was 55% higher. A barrier that rests on an extended curve is rough. Searching 61 defects again, with three times the random moves, found a lower state at 7 of their 183 stable charges (4%).", "definitions": "Q is the mass-weighted distance along the straight line from the higher charge's minimum (x = 0) to the lower's (x = 1). A charge's relaxation energy is its energy at the other's structure above its own minimum. Its phonon energy is from the cell's curvature along Q about that minimum, and its Huang–Rhys factor counts the phonons in its relaxation. A barrier on the curves is the least classical energy at which the two states meet, with the carrier at its band's edge. Tunnelling or a crossing off the line can make a real activation energy far lower, and a repulsive centre's field adds to it. Marcus's is (released − λ)²/4λ, for the mean relaxation energy λ, where the two are within twofold. A capture is inverted if it releases more than the final charge's relaxation energy. Light's energies are vertical ones, between the level and that band's edge. They're given where they lie in the gap and both charges keep the carrier on the defect, and don't show that it glows. A width is at half height, for a Gaussian. It takes one vibration along the line for all those in the cell, and so is narrower than they would give wherever soft and stiff ones both take part. A cross-section is for direct capture by many phonons alone, into one final structure, and is the coefficient over √(3kT/m), with the density-of-states mass. It leaves out capture through excited or hydrogen-like states, other vibrations, Auger capture and light, so a real one can be far larger. The carrier is taken to be in its band, though many oxides trap holes by themselves. A host's atom between the sites, with an empty site beside it, has sometimes just swung aside by about 1 Å, with its bonds whole. A small v is a vacancy.", "notes_with_values_in_HSE06_unless_they_name_another_method": ["Some of these results are doubtful; see the notes after them."], "band_gap_eV": {"HSE06": 8.11, "DD-r²SCAN": 10.15, "HISS": 9.45, "r²SCAN": 7.15}, "level_above_valence_band_eV": {"HSE06": 0.21, "DD-r²SCAN": 1.28, "HISS": 0.73, "r²SCAN": -0.41}, "distance_between_the_minima_u½Å": {"HSE06": 1.55, "DD-r²SCAN": 1.64, "HISS": 1.63, "r²SCAN": 1.37}, "longest_move_of_an_atom_Å": {"HSE06": 0.16, "DD-r²SCAN": 0.18, "HISS": 0.18, "r²SCAN": 0.12}, "part_of_each_relaxation_energy_from_ions_beyond_the_cell_eV": 0.39, "states": [{"charge": 3, "net_spin_μB": 1, "structure_in_HSE06": "One Al lies between the sites, with 6 O at 1.81 to 2.00 Å. One H lies between the sites, with 1 O at 0.99 Å. One H lies between the sites, with 1 O at 0.98 Å. A 6-fold site of Al is empty, 1.58 Å from the Al, 1.43 Å from the H and 1.40 Å from the H.", "relaxation_is_a_rough_one_from_an_extended_curve_in": "HSE06 and r²SCAN", "relaxation_energy_eV": {"HSE06": 1.29, "DD-r²SCAN": 1.59, "HISS": 1.58, "r²SCAN": 1.11}, "phonon_energy_meV": {"HSE06": 58, "DD-r²SCAN": 62, "HISS": 62, "r²SCAN": 51}, "Huang_Rhys_factor": {"HSE06": 19.0, "DD-r²SCAN": 23.0, "HISS": 23.0, "r²SCAN": 18.0}}, {"charge": 2, "net_spin_μB": 0, "structure_in_HSE06": "One Al lies between the sites, with 6 O at 1.80 to 2.02 Å. One H lies between the sites, with 1 O at 0.98 Å. One H lies between the sites, with 1 O at 0.98 Å. A 6-fold site of Al is empty, 1.58 Å from the Al, 1.42 Å from the H and 1.42 Å from the H.", "relaxation_energy_eV": {"HSE06": 1.54, "DD-r²SCAN": 1.71, "HISS": 1.71, "r²SCAN": 1.3}, "phonon_energy_meV": {"HSE06": 64, "DD-r²SCAN": 66, "HISS": 67, "r²SCAN": 64}, "Huang_Rhys_factor": {"HSE06": 21.0, "DD-r²SCAN": 23.0, "HISS": 23.0, "r²SCAN": 18.0}}], "electron_capture": {"reaction": "H_i–H_i(+3) + e⁻ → H_i–H_i(+2)", "centre": "attractive", "energy_released_eV": {"HSE06": 7.9, "DD-r²SCAN": 8.87, "HISS": 8.72, "r²SCAN": 7.56}, "barrier_on_the_curves_eV": {"HSE06": "over 2.5", "DD-r²SCAN": "over 2.5", "HISS": "over 2.5", "r²SCAN": "over 2.5"}, "Marcus's_barrier_eV": {"HSE06": "over 2.5", "DD-r²SCAN": "over 2.5", "HISS": "over 2.5", "r²SCAN": "over 2.5"}, "emitted_light_eV": {"HSE06": 6.36, "DD-r²SCAN": 7.16, "HISS": 7.0, "r²SCAN": 6.27}, "its_width_at_0_K_eV": {"HSE06": 0.81, "DD-r²SCAN": 0.83, "HISS": 0.83, "r²SCAN": 0.79}, "doubts_on_the_cross_section": "In HSE06 the capture releases over three times its relaxation energy, where one vibration gives far too little, and other routes usually take over. The coupling along the line is very weak, as it is where symmetry forbids it, so other vibrations, or a band just past the edge, may carry the capture. An attractive centre often captures much faster through its hydrogen-like states.", "direct_multiphonon_cross_section_at_300_K_cm²": {"HSE06": "under 1e-24", "DD-r²SCAN": "under 1e-24", "HISS": "under 1e-24", "r²SCAN": "under 1e-24"}, "in_HSE06": {"coupling_eV_per_u½Å": 0.0007, "coupling_taken_at": "H_i–H_i(+3)", "Sommerfeld_factor_at_300_K": 30.0}}, "hole_capture": {"reaction": "H_i–H_i(+2) + h⁺ → H_i–H_i(+3)", "centre": "repulsive", "energy_released_eV": {"HSE06": 0.21, "DD-r²SCAN": 1.28, "HISS": 0.73, "r²SCAN": -0.41}, "barrier_rests_on_an_extended_curve_in": "r²SCAN", "barrier_on_the_curves_eV": {"DD-r²SCAN": 0.02}, "Marcus's_barrier_eV": {"HSE06": 0.25, "DD-r²SCAN": 0.02, "HISS": 0.13, "r²SCAN": 0.54}, "absorbed_light_that_frees_the_carrier_eV": {"HSE06": 1.76, "DD-r²SCAN": 2.99, "HISS": 2.44, "r²SCAN": 0.89}, "doubts_on_the_cross_section": "A point charge overstates the repulsion of so heavy or weakly screened a carrier.", "direct_multiphonon_cross_section_at_300_K_cm²": {"HSE06": 1.8e-23, "DD-r²SCAN": 5e-20, "HISS": 1.7e-21, "r²SCAN": "under 1e-24"}, "its_range_among_the_hybrids_in_decades": 3.4, "in_HSE06": {"coupling_eV_per_u½Å": 0.048, "coupling_taken_at": "H_i–H_i(+3)", "Sommerfeld_factor_at_300_K": 5.9e-06, "coefficient_at_300_K_cm³_per_s": 1.4e-16, "cross_section_cm²": {"150 K": "under 1e-24", "450 K": 5.4e-22}, "its_activation_energy_near_300_K_eV": 0.23}}, "agreement_between_methods": {"the_level_lies": {"in the gap's lower half": "HSE06, DD-r²SCAN and HISS", "outside the gap": "r²SCAN"}, "the_lower_barrier_on_the_curves_is": {"the hole's": "HSE06, DD-r²SCAN, HISS and r²SCAN"}, "the_electron's_capture_is": {"inverted": "HSE06, DD-r²SCAN, HISS and r²SCAN"}, "the_hole's_capture_is": {"not inverted": "HSE06, DD-r²SCAN, HISS and r²SCAN"}, "range_of_λ_among_the_hybrids_as_percent_of_its_mean": 15}, "atoms_in_HSE06": {"orbital_that_takes_the_carrier": "By Löwdin's projections at x = 0.5 and one k-point, which can make like atoms differ, it has 65% on O9 (mostly p) and 16% on O11 (mostly p), and 5% on the half of the atoms that is furthest from the defect.", "bonds_and_near_distances_that_change_most_Å_from_+3_to_+2": ["O9–O11 2.44 → 2.65", "O9–Al4 1.998 → 1.850", "Al5–O10 1.917 → 2.055", "Al5–O9 1.916 → 1.792", "O12–Al6 1.868 → 1.966", "O11–Al7 2.028 → 1.942", "Al6–O9 1.879 → 1.799"], "columns": "atom | place at x = 0, in Å from the defect's middle | move to x = 1, in Å | moments at x = 0 and 1, in μB | Bader charges likewise", "nearest_atoms": ["Al1 | -0.30 0.15 1.46 | 0.00 0.00 0.00 | 0.00 0.00 | 2.58 2.58", "H1 | -0.17 -1.18 -0.67 | 0.01 0.01 -0.01 | 0.00 0.00 | 0.63 0.63", "H2 | 0.76 0.89 -0.68 | 0.01 0.02 0.01 | 0.00 0.00 | 0.63 0.63", "O1 | 0.48 1.41 -1.47 | 0.04 0.03 0.02 | 0.01 0.00 | -1.53 -1.54", "O2 | 0.42 -1.20 -1.46 | 0.02 -0.02 0.01 | 0.00 0.00 | -1.54 -1.54", "O3 | -1.15 -1.26 0.68 | 0.01 -0.01 0.03 | 0.01 0.00 | -1.70 -1.71", "O4 | 1.35 0.10 0.70 | 0.00 0.00 0.01 | 0.00 0.00 | -1.70 -1.71", "O5 | -1.06 1.63 0.74 | 0.02 0.03 0.03 | 0.01 0.00 | -1.71 -1.72", "O6 | -1.79 0.19 2.76 | 0.00 0.00 0.00 | 0.00 0.00 | -1.74 -1.74", "O7 | 0.52 1.42 2.78 | 0.01 0.00 0.01 | 0.00 0.00 | -1.74 -1.74", "O8 | 0.42 -1.19 2.76 | 0.01 0.00 0.02 | 0.00 0.00 | -1.73 -1.74", "O9 | -1.88 0.10 -1.62 | 0.10 0.03 0.06 | 0.71 0.00 | -1.07 -1.70", "Al2 | -0.31 -2.71 -2.36 | 0.00 0.00 0.00 | 0.00 0.00 | 2.59 2.59", "Al3 | -0.31 2.91 -0.57 | -0.01 -0.01 0.00 | 0.00 0.00 | 2.59 2.59", "Al4 | -0.28 0.14 -2.82 | -0.07 -0.01 0.08 | 0.01 0.00 | 2.59 2.59", "Al5 | -2.71 -1.28 -0.57 | 0.08 0.11 -0.08 | 0.01 0.00 | 2.59 2.59", "Al6 | -2.73 1.62 -2.32 | 0.06 -0.11 0.04 | 0.01 0.00 | 2.59 2.59", "O10 | -3.38 -2.51 0.74 | 0.00 0.01 -0.01 | 0.00 0.00 | -1.73 -1.72", "O11 | -3.37 0.24 -3.56 | -0.05 0.02 -0.08 | 0.15 0.00 | -1.60 -1.72", "O12 | -3.39 2.79 -3.62 | -0.01 -0.02 0.01 | 0.00 0.00 | -1.73 -1.72", "Al7 | -2.65 1.53 -4.95 | -0.03 -0.01 0.03 | 0.00 0.00 | 2.59 2.59"]}, "curves_in_HSE06": {"columns": "x | Q in u½Å | the cell's energy in eV above its own minimum, of H_i–H_i(+3) | of H_i–H_i(+2). Brackets mark a point that the curve leaves out, as one charge's electrons are changing their state there or before it, and a dash one that wasn't obtained.", "points": ["-1.59 | -2.47 | 2.607 | 7.406", "-1.17 | -1.82 | 1.404 | 5.248", "-0.77 | -1.20 | 0.604 | 3.525", "-0.38 | -0.59 | 0.146 | 2.164", "0.00 | 0.00 | 0.000 | 1.149", "0.25 | 0.39 | 0.060 | 0.652", "0.50 | 0.78 | 0.235 | 0.293", "0.75 | 1.17 | 0.508 | 0.074", "1.00 | 1.55 | (0.817) | 0.000", "1.34 | 2.09 | (1.089) | 0.145", "1.70 | 2.64 | – | 0.607", "2.05 | 3.19 | – | 1.409", "2.42 | 3.75 | – | 2.612"]}, "host_crystal": {"primitive_cell_Å": ["-4.7596 0.0000 0.0000", "2.3798 -4.1219 0.0000", "-2.3798 1.3740 4.3321"], "supercell_matrix": [[-2, -3, -1], [0, 2, -1], [3, 0, -1]], "nearest_image_Å": 12.7, "means_over_directions_in_r²SCAN": {"optical_permittivity": 3.1, "static_permittivity": 10.1, "mean_longitudinal_optical_phonon_meV": 108}, "masses_of_one_band_and_valley_in_HSE06": {"electron": {"density_of_states": 0.38, "harmonic_mean": 0.38}, "hole": {"density_of_states": 2.1, "harmonic_mean": 0.9}}}, "notes_on_the_results": {"notes_with_values_in_HSE06_unless_they_name_another_method": ["In r²SCAN the level lies outside the gap, so one of the two charges would give up its carrier to a band."]}, "run_times": ["HSE06 relaxation and search for lower electronic states in our DFT code, 3 runs (192 atoms): 19 to 25 s each on one H100.", "HSE06 in our DFT code: both charges' relaxations, the points of both curves, and the searches for lower electronic states (192 atoms): 162 s on one H100.", "HSE06 relaxation of the perfect supercell, and band edges in the primitive cell, in our DFT code (190 atoms): 22 s on one H200.", "HSE06 electron–phonon couplings with the band edges in our DFT code (192 atoms): 120 s on one H100.", "DD-r²SCAN in our DFT code: both charges' relaxations, the points of both curves, and the searches for lower electronic states (192 atoms): 194 s on one H100.", "DD-r²SCAN relaxation of the perfect supercell, and band edges in the primitive cell, in our DFT code (190 atoms): 14 s on one H200.", "HISS in our DFT code: both charges' relaxations, the points of both curves, and the searches for lower electronic states (192 atoms): 225 s on one H100.", "HISS relaxation of the perfect supercell, and band edges in the primitive cell, in our DFT code (190 atoms): 28 s on one H200.", "r²SCAN in our DFT code: both charges' relaxations, the points of both curves, and the searches for lower electronic states (192 atoms): 679 s on 32 vCPUs (AMD EPYC 9755).", "r²SCAN relaxation of the perfect supercell, and band edges in the primitive cell, in our DFT code (190 atoms): 12 s on 32 vCPUs (AMD EPYC)."]}